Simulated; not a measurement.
{"formula": "CdIrBr6", "space_group": "C2/m", "property": "a calculation that gave no result", "of": {"calculation": "magnetocrystalline anisotropy", "settings": {"functional": "r2SCAN", "self-consistent": false}}, "method": {"name": "magnetocrystalline anisotropy, for the crystal as relaxed in r²SCAN+rVV10", "program": "dft"}, "notes": ["The remaining notes are on the crystal's structure and ground state.", "Without a U, the gap in r²SCAN+rVV10 of a compound with moments on an open d shell can be several times too narrow.", "The magnetic orders were compared without spin–orbit coupling, which is strong on Ir, and can change which is lowest.", "r²SCAN+rVV10 can choose the wrong magnetic order, or give one to a crystal that really has none."], "caution": "The crystal's structure or ground state is in some doubt; see the notes after the results.", "structure": {"cell": {"a": 8.021, "b": 10.041, "c": 6.817, "beta": 109.26}, "sites": [["Cd", "2a", 0, 0, 0], ["Ir", "2c", 0, 0, 0.5], ["Br", "4i", 0.2677, 0, 0.4028], ["Br", "8j", 0.1264, 0.1731, 0.7719]], "relaxed_in": "r²SCAN+rVV10", "starting_structure": "a calculated one from the Alexandria database"}, "ground_state": {"method": "r²SCAN+rVV10", "program": "dft", "energy_above_hull_meV_per_atom": 100, "magnetic_order": "antiferromagnetic", "kind_of_order_is_decided_in_this_method": false}, "notes_on_the_results": {"notes": ["The anisotropy is not settled, since second variation couldn't be solved, and self-consistent runs alone aren't made for an order of so low a symmetry. The finest k-mesh has 32 points, with a smearing of 0.05 eV.", "The remaining notes are on the crystal's structure and ground state.", "Started from a learned potential's guess instead, DFT relaxes the crystal into another form, with space group C2/m and 29.59 Å³ per atom, which is 19 meV per atom lower, and which the energy above the hull doesn't count.", "The magnetic order is undecided, since the lowest states are too close to rank with confidence.", "The gap depends on the order: in r²SCAN+rVV10 and on the same k-points, another state, with a net moment of 1.0 μB per formula unit, has a gap that is 0.07 eV narrower."]}, "run_times": {"this_calculation": ["r²SCAN single point with force-theorem magnetic anisotropy, stopped by an error (16 atoms, 32 k-points, spin-polarised): 79 s on 16 vCPUs (Intel Xeon).", "r²SCAN single point (16 atoms, 32 k-points, spin-polarised): 16 s on 16 vCPUs (Intel Xeon).", "pymatgen, Ewald sums of magnetic dipoles: 1 s on 4 vCPUs (AMD EPYC).", "Together these used 25 vCPU-minutes."]}}